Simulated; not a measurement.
{"formula": "KCr3S5", "space_group": "C2/m", "property": "effective masses", "method": {"name": "r²SCAN without spin–orbit coupling or phonons, as the bare bands' conductivity masses, averaged over each edge's carriers at 300 K", "program": "The DFT code and BoltzTraP2 26.3.1", "known_error": "We have no test on magnets or on bands as narrow as its holes', whose masses depend strongly on the functional, and whose real carriers often hop as small polarons."}, "notes": ["A carrier's mass is the harmonic mean over directions.", "The distance to the next band is the least at one k-point, among the states within 0.1 eV of the edge.", "The moments are held in their order, which a real crystal may have lost at 300 K. Another order, even of nearly the same energy, can halve or double a heavy mass.", "The remaining notes are on the crystal's structure and ground state.", "r²SCAN can choose the wrong magnetic order, or give one to a crystal that really has none."], "caution": "The crystal's structure or ground state is in some doubt; see the notes after the results.", "structure": {"cell": {"a": 19.297, "b": 3.523, "c": 12.169, "beta": 123.39}, "sites": [["K", "4i", 0.2463, 0, 0.327], ["Cr", "2a", 0, 0, 0], ["Cr", "2c", 0, 0, 0.5], ["Cr", "4i", 0.3368, 0, 0.1119], ["Cr", "4i", 0.4827, 0, 0.7273], ["S", "4i", 0.0737, 0, 0.8909], ["S", "4i", 0.0959, 0, 0.4234], ["S", "4i", 0.2433, 0, 0.8827], ["S", "4i", 0.4176, 0, 0.8455], ["S", "4i", 0.4251, 0, 0.3494]], "relaxed_in": "r²SCAN", "starting_structure": "a calculated one from the Materials Project"}, "values": {"electron_mass_mₑ": 2.7, "electron_masses_by_direction_mₑ": {"at 4° from a": 2.0, "along b": 2.1, "at 4° from the normal to the ab plane": 6.8}, "electron_density_of_states_mass_mₑ": 2.7, "effective_density_of_conduction_states_at_300_K_per_cm3": 1.1e+20, "distance_to_the_next_conduction_band_of_its_spin_eV": 0.04, "hole_mass_mₑ": 5.4, "hole_masses_by_direction_mₑ": {"at 19° from c": 4.0, "along b": 4.4, "at 19° from the normal to the bc plane": 13}, "hole_density_of_states_mass_mₑ": 5.7, "effective_density_of_valence_states_at_300_K_per_cm3": 3.4e+20, "distance_to_the_next_valence_band_of_its_spin_eV": 0.0}, "ground_state": {"method": "r²SCAN", "program": "dft", "energy_above_hull_meV_per_atom": 0, "magnetic_order": "antiferromagnetic"}, "notes_on_the_results": {"notes": ["The magnetic cell is twice as large as the crystal's primitive cell. That folds the bands, so the next band can be the same one, brought from another wavevector.", "The remaining notes are on the crystal's structure and ground state.", "In its magnetic order, a distortion shifts atoms by up to 0.04 Å, which is averaged out in the structure that is given.", "Without a U, the gap in r²SCAN of a compound with moments on an open d shell can be several times too narrow."]}, "run_times": {"this_property": ["r²SCAN single point with band energies, 8 runs (36 atoms, 90 k-points, spin-polarised): from 71 s (bands at 2 k-points) to 6.3 min (bands at 160 k-points) on 16 vCPUs (AMD EPYC), summing to 32 min.", "BoltzTraP2, band interpolation and Boltzmann transport (36 atoms, 30 bands, 421 irreducible k-points): 9 s on 4 vCPUs (AMD EPYC).", "Together these used 8.5 vCPU-hours."]}}